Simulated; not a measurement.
{"formula": "HgTe", "space_group": "F-43m", "property": "dilute substitutional solute", "of": {"solute": "Al"}, "method": {"name": "r²SCAN+rVV10 supercell, relaxed in a fixed cell and corrected for its strain", "program": "dft", "known_error": "In pure non-magnetic metals, plain r²SCAN missed 22 measured heats of solution by 0.13 eV on average and up to 0.5, 32 changes of volume by 0.6 Å³ and up to 3.8, with transition metals' the worst, and 18 bindings with a vacancy by 0.07 eV and up to 0.2, and all three heats at saturation were 0.3 to 0.7 eV too high; no compound was checked."}, "notes": ["One atom of Al took the place of one of Hg or Te in a supercell of 54 atoms that repeats every 13.8 Å, and the atoms were relaxed in the fixed cell. Each of two unlike sites was calculated.", "No site between the atoms was calculated. Each relaxation kept its starting symmetry, so a lower form with less would have been missed. Zero-point motion and the entropy of vibrations are left out.", "The values leave out spin–orbit coupling."], "caution": "Some of these results are doubtful; see the notes after them.", "values": {"heat_of_solution_from_its_element_eV": null, "heat_of_solution_at_saturation_eV": null, "change_of_volume_Å3_per_solute_atom": null}, "structure": {"cell": {"a": 6.526}, "sites": [["Hg", "4a", 0, 0, 0], ["Te", "4c", 0.25, 0.25, 0.25]], "relaxed_in": "r²SCAN+rVV10", "starting_structure": "a measured one from the Crystallography Open Database"}, "ground_state": {"method": "r²SCAN+rVV10", "program": "dft", "energy_above_hull_meV_per_atom": 0, "magnetic_order": "none"}, "notes_on_the_results": {"notes": ["With the Al on Hg, a check fails. The electrons or holes that it frees crowd the bands of so small a supercell, which can make its energy far too high. So the numbers below are only as calculated, and none counts as a value.", "Its heat of solution on Hg is −0.57 eV, counted from fcc Al (space group Fm-3m), so dissolving it gives off heat. That is for the growth of the host that favours the solute most, with a chemical potential, counted from the element at 0 K, of −0.32 eV for Hg, in equilibrium with elemental Te. It would be 1.61 eV on Te, in the growth that favours each. At saturation the heat on Hg is 0.70 eV, with chemical potentials, counted from the elements at 0 K, of −0.95 eV for Al and 0.00 eV for Hg, in equilibrium with elemental Hg and solid HgAl₂Te₄ from the Materials Project. The higher that is, the less dissolves.", "Relaxing moves the nearest atoms: 4 Te by 0.16 Å inwards on average. By the cell's stress and the host's bulk modulus, each atom of Al would swell the crystal by 0.3 Å³, or 1% of a mean atom's volume. No moment was put on the solute.", "Only the neutral solute was calculated. The host's bands only touch or overlap slightly, so the real crystal may have a gap, and a charged solute may then cost less.", "The remaining notes are on the crystal's structure and ground state.", "The ground state's bands, in r²SCAN+rVV10, touch or overlap only slightly, and that functional can close a real gap."]}, "run_times": {"this_property": ["Choice of a supercell: 4 s on 16 vCPUs (AMD EPYC).", "r²SCAN+rVV10 single point, 3 runs (2 atoms, 15×15×15 k-mesh): 7 to 9 s each on 4 vCPUs (AMD EPYC), summing to 23 s.", "r²SCAN+rVV10 single point, 2 runs (54 atoms, 5×5×5 k-mesh): 1.7 to 1.8 min each on 16 vCPUs (AMD EPYC).", "r²SCAN+rVV10 relaxation in a fixed cell, 4 runs (54 atoms, 2×2×2 k-mesh): from 27 s (4 steps) to 43 s (5 steps) on 16 vCPUs (AMD EPYC), summing to 2.1 min.", "Together these used 93 vCPU-minutes.", "Its runs, timed or not, include those on the perfect crystal, but not any shared ones behind its elements' energies and its competing phases."]}}